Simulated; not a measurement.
{"formula": "Cr2MnSi6", "space_group": "C222", "property": "magnetic ground state among collinear orders", "method": {"name": "r²SCAN", "program": "dft", "known_error": "On metals of V to Ni other than oxides and halides in our tests, it told rightly whether a magnet has a net moment or is an antiferromagnet in 82 of 96, made strong magnets' net moments 14% too large on average, and gave moments to 13 of 22 that have no magnetic order. Its competing phases and elements may have used any of our builds. Put on one zero, their energies agreed within 0.13 meV per atom in nine of ten, but about one magnetic run in fifty ended in another state."}, "notes": ["The moments are spins alone, and a site's is that within a sphere whose radius is about 0.4 of its atom's shortest bond.", "r²SCAN puts the magnetic metals Cr, Fe and Co too low in energy beside many of their compounds, so one that has been made can seem unstable, most of all where that element is among its competing phases.", "Plain r²SCAN's moments in the antiferromagnetic metals that we tested were about right where the measured ones are large, but 1 to 2 μB too high where those are about 2 μB or less. Plain r²SCAN also gives moments, small or large, to many metals that have no magnetic order."], "caution": "Some of these results are doubtful; see the notes after them.", "structure": {"cell": {"a": 4.339, "b": 7.589, "c": 6.336}, "sites": [["Cr", "4k", 0.25, 0.25, 0.6648], ["Mn", "2a", 0, 0, 0], ["Si", "4g", 0, 0.3333, 0], ["Si", "8l", 0.2497, 0.0837, 0.3337]], "relaxed_in": "r²SCAN", "starting_structure": "a calculated one from the Alexandria database"}, "values": {"magnetic_order": "antiferromagnetic", "kind_of_order_is_decided_in_this_method": false, "net_moment_μB_per_formula_unit": 0.0, "site_moments_μB": {"Cr": [0.56, -0.56, 0.0], "Mn": [1.29, -1.29]}, "list_of_orders": [{"order": "parallel spins (no moment on Cr)", "energy_meV_per_magnetic_atom": 0}, {"order": "the ground state's order (spins opposed in all of the Cr–Mn pairs at 4.32 Å, all of the Mn–Mn pairs at 4.34 Å, half at 4.37 Å, all of the Cr–Mn pairs at 4.74 Å and all of the Mn–Mn pairs at 6.33 Å)", "energy_meV_per_magnetic_atom": 1.6}, {"order": "spins opposed in none of the Mn–Mn pairs at 4.34 Å, none at 4.37 Å and all at 6.33 Å (0.1 μB on Cr)", "energy_meV_per_magnetic_atom": 3.2}]}, "ground_state": {"method": "r²SCAN", "program": "dft", "energy_above_hull_meV_per_atom": 69}, "notes_on_the_results": {"notes": ["By their coarse meshes of k-points, the list's energies can be several meV off.", "The magnetic order is undecided, since the lowest states are too close to rank with confidence. One of them has a net moment of 1.0 μB per formula unit, and the values are for another. Spins are parallel out to 3.05 Å, and opposed in all of the Cr–Mn pairs at 4.32 Å and in all of the Cr–Cr pairs at 4.34 Å. The spins form (111) layers 1.1 to 2.2 Å apart, two up and two down.", "This is the lowest state found from 19 collinear starts. The list's distances and energies, per magnetic atom, are from rougher runs with fewer k-points, on the structure relaxed from parallel spins. With the two compared states relaxed and with the full k-points, this state lies 0.8 meV per magnetic atom below parallel spins. The list leaves out further states, from +4.4 up. The atoms that count as magnetic here are half of the Cr and all of the Mn.", "In its magnetic order, a distortion shifts atoms by up to 0.02 Å, which is averaged out in the structure that is given."]}}